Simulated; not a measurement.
{"formula": "AgCuHgGeS4", "space_group": "I-4", "property": "self-trapping of a carrier as a small polaron", "of": {"carrier": "hole"}, "method": {"name": "r²SCAN supercell at one k-point, searched from several distortions in PBEsol, with the carrier's self-interaction avoided by taking its energy from an orbital of the distorted, neutral cell and its forces from a run with a twentieth of it", "program": "VASP 6.6.1, with our DFT code for the permittivities", "known_error": "In 34 cases in oxides and halides, of which only three were free holes, it agreed with measurement on whether a carrier traps itself."}, "notes": ["A starting distortion around a single atom was calculated for Cu and S, and for no other element.", "Only a few of the crystal's bonds and sites were distorted, so a trap elsewhere isn't ruled out.", "The values leave out spin–orbit coupling.", "The remaining notes are on the crystal's structure and ground state.", "r²SCAN puts Cu's and Ag's filled d levels too high, so such a compound's gap is typically 0.6 to 1.1 eV too narrow, and can close."], "structure": {"cell": {"a": 5.632, "c": 10.804}, "sites": [["Ag", "2a", 0, 0, 0], ["Cu", "2b", 0, 0, 0.5], ["Hg", "2c", 0, 0.5, 0.25], ["Ge", "2d", 0, 0.5, 0.75], ["S", "8g", 0.2051, 0.2579, 0.6237]], "relaxed_in": "r²SCAN", "starting_structure": "a calculated one from the Open Quantum Materials Database"}, "values": {"trapping_energy_eV": 0.0}, "ground_state": {"method": "r²SCAN", "program": "our DFT code", "energy_above_hull_meV_per_atom": 6, "magnetic_order": "none"}, "notes_on_the_results": {"notes": ["The supercell has 48 atoms, and its images lie 10.4 Å apart. In that cell, at one mean-value k-point, away from Γ, VASP relaxed four starting distortions with PBEsol, in which none bound the hole, and then the likeliest of them with r²SCAN. In r²SCAN, at that k-point, the undistorted cell's highest filled orbital is 47% on Cu, 36% on S and 13% on Ag, counting only what lies within spheres about the atoms.", "No self-trapped hole was found. From the likeliest starting structure it spread too far to count as localised in both functionals, even when the forces that it exerts on the atoms were artificially increased. So the trapping energy is given as 0. A large polaron, wider than the cell, isn't ruled out."]}, "run_times": {"this_property": ["Our DFT code, r²SCAN single point (8 atoms, 4×4×4 k-mesh): 8 s on 4 vCPUs (Intel Xeon Platinum 8488C).", "Our DFT code, r²SCAN DFPT permittivity and Born charges with their ground state (8 atoms, 4×4×4 k-mesh): 6.6 min on 4 vCPUs (AMD EPYC).", "Our DFT code, r²SCAN DFPT Γ-point phonons with their ground state (8 atoms, 4×4×4 k-mesh): 6.0 min on 16 vCPUs (AMD EPYC)."]}}